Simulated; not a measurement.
{"formula": "SrZr4(PO4)6", "space_group": "R-3", "property": "point defect", "of": {"defect": "Li on Sr's site"}, "method": {"name": "HSE06 supercell at one k-point, with the atoms held where r²SCAN left them after a search in PBEsol, and corrected for its size", "program": "VASP 6.6.1, with our DFT code for the band gap and the permittivities, and pydefect 0.10.1 for the correction", "known_error": "Only two deep acceptors' levels were checked, which were 0.06 and 0.13 eV deeper than measured; it binds localised holes less deeply than our study in r²SCAN, by up to 2 eV in the widest gaps."}, "notes": ["Charges from +1 to −1 were calculated, in a supercell of 105 atoms whose images lie 9.3 Å apart. There, at one mean-value k-point, away from Γ, VASP relaxed ten defect structures with PBEsol, and then, with r²SCAN, the best at each charge that the defect held. A relaxation stops, often at its first step in the second functional, once it is predicted to gain under 4 meV more in the first or 8 meV in the second, and that gain is counted. One that runs out of steps may have up to 50 meV left. The size correction (after Kumagai and Oba) uses a static permittivity of 8.9 to 11.9 by axis.", "Only the nearest neighbours are listed, so longer bonds may be left out.", "The remaining notes are on the crystal's structure and ground state.", "The gap in r²SCAN is typically 20 to 30% too narrow, by our tests."], "caution": "Some of these results are doubtful; see the notes after them.", "structure": {"cell": {"a": 8.738, "c": 23.458}, "sites": [["Sr", "3a", 0, 0, 0], ["Zr", "6c", 0, 0, 0.1496], ["Zr", "6c", 0, 0, 0.3559], ["P", "18f", 0.0083, 0.2907, 0.7476], ["O", "18f", 0.0025, 0.1822, 0.0881], ["O", "18f", 0.0035, 0.8086, 0.1972], ["O", "18f", 0.0568, 0.2201, 0.4029], ["O", "18f", 0.0652, 0.2187, 0.6975]], "relaxed_in": "r²SCAN", "starting_structure": "a calculated one from the Materials Project"}, "values": {"host_band_gap_eV": 6.41, "stable_charges": [0, -1], "further_charges_may_be_stable": true, "transition_levels": [{"charges": "0/-1", "above_valence_band_eV": null, "below_conduction_band_eV": null}]}, "ground_state": {"method": "r²SCAN", "program": "our DFT code", "energy_above_hull_meV_per_atom": 0, "magnetic_order": "none"}, "notes_on_the_results": {"notes": ["VASP then ran HSE06 on two of the defect's structures and on the perfect cell, with the atoms held. Those are the states that were stable in r²SCAN or might become so, and the hybrid hasn't tested any other charge. The valence-band top is the perfect cell's highest level, moved by r²SCAN's step from its k-point to the true top, and the gap of 6.4 eV is HSE06's by our DFT code.", "As the Fermi level rises through the gap, the defect's charge goes from 0 to −1. (0/−1) isn't settled: at a charge of 0, the study in r²SCAN, with self-interaction taken out, traps its hole, and the hybrid binds it less than that study does, and by under 0.6 eV if at all, on a structure from that study. It isn't known whether the defect can turn positive.", "Counting from the valence-band top, the study from r²SCAN's energies, in the same gap, has (0/−1) at 1.38 eV. That study's energy at a charge of 0 isn't plain r²SCAN's, whose self-interaction tends to spread a carrier. The trapped hole's energy is taken from its orbital, as calculated in the same structure without that carrier.", "At a charge of −1, it has 4 O at 2.04 to 2.25 Å, where Sr had 6 O at 2.60 Å (of which 4 O are now 2.81 to 4.17 Å away), and lies 1.9 Å off the site.", "With self-interaction taken out, the study in r²SCAN traps a hole 1.38 eV from the valence-band top, at a charge of 0. Methods can differ by half an eV or more on such a carrier, even on one structure.", "These further numbers aren't settled. A state at a charge of 0 isn't counted, since a carrier is bound less than in r²SCAN with its self-interaction taken out. If it is counted, then by HSE06's own states, at 0 and −1, (0/−1) lies 0.52 eV above the valence-band top.", "No starting structure put a second hole into the first one's distortion, so a state with two may lie lower than any here, which would deepen its level or add one.", "HSE06 often makes so wide a gap too narrow, by a few tenths of an eV or, in the widest, by over 2 eV, so levels may lie further from one edge or both than is given, and one just inside the true gap may be missed."]}, "run_times": {"this_property": ["Our DFT code, r²SCAN single point (35 atoms, 25 k-points): 13 s on 4 vCPUs (AMD EPYC).", "Our DFT code, HSE06 single point with band energies (35 atoms, 16 k-points, bands at 1 k-point): 96 s on 16 vCPUs (AMD EPYC).", "Our DFT code, r²SCAN single point with band energies (35 atoms, 50 k-points, bands at 4 k-points): 13 s on 16 vCPUs (AMD EPYC).", "Our DFT code, r²SCAN DFPT Γ-point phonons, permittivity and Born charges with their ground state (35 atoms, 25 k-points, further k-points of its own for the field's response): 83 s on 16 vCPUs (AMD EPYC).", "pydefect, finite-size charge corrections, 23 runs: 2 to 8 s each on 4 vCPUs, summing to 86 s.", "Its runs, timed or not, include those on the perfect crystal, and the semilocal search for the defect's structures."]}}